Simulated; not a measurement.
{"formula": "HgMnTeO6", "space_group": "P312", "property": "refractive index and optical absorption", "method": {"name": "r²SCAN+U by independent particles, moved to HSE06's gap, without excitons, local fields, phonons or spin–orbit coupling", "program": "dft", "known_error": "We have no test on magnets, and in our tests on 54 other crystals with direct gaps over 1.2 eV, it missed the refractive index measured below the gap by 3% on average."}, "notes": ["In a magnet one shift for all transitions is crude, and those within an ion's own shell, which colour many such crystals, are missing. If p, d or f levels of Hg and Te form a band edge, spin–orbit coupling mixes them, which can brighten a weak or forbidden transition, though not one that parity forbids.", "The onsets share the error of HSE06's gap. In our tests on 44 magnetic insulators of 3d metals, HSE06 missed the measured gap, mostly an edge of absorption, by 0.7 eV on average, and was usually too wide.", "Coordinates of k are in the reciprocal axes of the conventional cell.", "The remaining notes are on the crystal's structure and ground state.", "In our tests on oxides, the gap in r²SCAN with a U missed measured ones by 0.5 eV on average, and was about as often too wide as too narrow.", "r²SCAN+U can choose the wrong magnetic order, or give one to a crystal that really has none."], "structure": {"cell": {"a": 5.083, "c": 4.961}, "sites": [["Hg", "1a", 0, 0, 0], ["Mn", "1d", "1/3", "2/3", 0.5], ["Te", "1f", "2/3", "1/3", 0.5], ["O", "6l", 0.0038, 0.3755, 0.7126]], "relaxed_in": "r²SCAN+U (U = 1.7 eV on Mn)", "starting_structure": "a calculated one from the Alexandria database"}, "values": {"refractive_index_at_long_wavelengths": 2.24, "electronic_permittivity": 5.02, "refractive_index_at_589_nm": 2.35, "refractive_index_at_589_nm_by_polarisation": {"across c": 2.4, "along c": 2.25}, "birefringence_at_long_wavelengths": 0.123, "birefringence_at_589_nm": 0.146, "abbe_number": 14, "onset_of_direct_absorption_at_1_per_μm_eV": 3.42, "onset_above_band_gap_eV": 0.65, "onset_of_direct_absorption_at_10_per_μm_eV": 3.67, "direct_absorption_at_589_nm_per_μm": 0, "efficiency_of_an_ideal_solar_cell_0.5_μm_thick_by_direct_absorption_percent": 1.2}, "ground_state": {"method": "r²SCAN+U", "program": "dft", "energy_above_hull_meV_per_atom": 0, "magnetic_order": "ferromagnetic"}, "notes_on_the_results": {"notes": ["Every transition is moved up by 1.14 eV, which makes the least direct gap 3.42 eV, as in HSE06. The band gap in HSE06 is 2.77 eV, and without a phonon or the flip of a spin nothing is absorbed between the two.", "The transition across r²SCAN+U's least direct gap, at a point near k = (0.66, −0.33, 0.43), is weak: its Kane energy 2|p|²/m is 0.44 eV, as a mean over polarisations (0.00 across c and 1.3 along c). The first transition at that point whose mean Kane energy is 1 eV or more lies 1.51 eV higher.", "The polarisations' onsets lie close together: their spread, from where one reaches 1 per μm to where all do, is 0.05 eV.", "Up to 10 eV, the mean ε₂, smoothed by 0.1 eV, has peaks of 6.0 at 5.4 eV and 6.0 at 6.0 eV.", "Sunlight (AM1.5G) offers 3.4 mA/cm² above the band gap of 2.77 eV, of which a film 500 nm thick on a mirror, with no reflection at its front, absorbs 0.5 by direct transitions. With only the radiative loss of a perfect absorber with that gap, a film's efficiency would be 1.2%."]}, "run_times": {"this_property": ["HSE06 single point with band energies (9 atoms, 80 k-points, bands at 6 k-points, spin-polarised): 43 s on 16 vCPUs (AMD EPYC).", "r²SCAN+U single point with independent-particle optics (9 atoms, 8×8×8 k-mesh, 76 bands, k·p interpolation between the k-points, spin-polarised): 2.2 min on 4 vCPUs (AMD EPYC).", "r²SCAN+U single point with independent-particle optics (9 atoms, 8×8×8 k-mesh, 1 k-point for the optics, 19 empty bands, spin-polarised): 1.7 min on 4 vCPUs (AMD EPYC).", "Together these used 27 vCPU-minutes."]}}